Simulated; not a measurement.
{"formula": "PdV3O9", "space_group": "C2/c", "property": "magnetic ground state among collinear orders", "method": {"name": "r²SCAN", "program": "dft", "known_error": "On insulators without a U in our tests, it told rightly whether a magnet has a net moment or is an antiferromagnet in 124 of 135, missed measured ordered moments by 0.4 μB on average, and gave an order to 9 of 22 that really have none. Its competing phases and elements may have used one too. Put on one zero, their energies agreed within 0.13 meV per atom in nine of ten, but about one magnetic run in fifty ended in another state."}, "notes": ["The moments are spins alone, and a site's is that within a sphere whose radius is about 0.4 of its atom's shortest bond.", "A label such as V2 counts that element's sites, in the structure's order."], "caution": "Some of these results are doubtful; see the notes after them.", "values": {"magnetic_order": "antiferromagnetic", "kind_of_order_is_decided_in_this_method": true, "net_moment_μB_per_formula_unit": 0.0, "site_moments_μB": {"Pd": [0.55, -0.55], "V2": [0.05, -0.05], "O4": [0.06, -0.06]}, "list_of_orders": [{"order": "the ground state's order (spins opposed in all of the Pd–Pd pairs at 5.77 Å, none at 6.10 Å and none at 7.06 Å)", "energy_meV_per_magnetic_atom": -1.6}, {"order": "spins opposed in half of the Pd–Pd pairs at 5.77 Å, half at 6.10 Å and all at 7.06 Å", "energy_meV_per_magnetic_atom": -0.4}, {"order": "spins opposed in half of the Pd–Pd pairs at 5.77 Å, half at 6.10 Å and none at 7.06 Å", "energy_meV_per_magnetic_atom": -0.2}, {"order": "parallel spins", "energy_meV_per_magnetic_atom": 0}]}, "structure": {"cell": {"a": 13.896, "b": 7.063, "c": 9.958, "beta": 125.1}, "sites": [["Pd", "4c", 0.25, 0.25, 0], ["V", "4e", 0, 0.4849, 0.25], ["V", "8f", 0.1191, 0.1125, 0.1762], ["O", "4a", 0, 0, 0], ["O", "8f", 0.0705, 0.34, 0.1895], ["O", "8f", 0.0981, 0.3818, 0.9106], ["O", "8f", 0.1572, 0.0107, 0.8387], ["O", "8f", 0.238, 0.1303, 0.1708]], "relaxed_in": "r²SCAN", "starting_structure": "a calculated one from the Alexandria database"}, "ground_state": {"method": "r²SCAN", "program": "dft", "energy_above_hull_meV_per_atom": 41}, "notes_on_the_results": {"notes": ["By their coarse meshes of k-points, the list's energies can be several meV off.", "Spins are opposed in all of the Pd–Pd pairs at 5.77 Å and in none at 6.10 Å. The spins form alternating (100) layers, 5.7 Å apart.", "This is the lowest state found from nine collinear starts. The list's distances and energies, per Pd, are from rougher runs with fewer k-points, on the structure relaxed from parallel spins. With the full k-points, and relaxed only where that promised a gain, this state lies 1.6 meV per Pd below parallel spins. Relaxing this order promised next to no gain, so its structure is the one to which the parallel start relaxed. The list leaves out further states, from +0.1 up.", "Without a U, the gap in r²SCAN of a compound with moments on an open d shell can be several times too narrow."]}}